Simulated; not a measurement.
{"formula": "Al4SiC4", "space_group": "P6_3mc", "property": "point defect", "of": {"defect": "B on Si's site"}, "method": {"name": "HSE06 supercell at one k-point, with the atoms held where r²SCAN left them after a search in PBEsol, and corrected for its size", "program": "VASP 6.6.1, with our DFT code for the band gap and the permittivities, and pydefect 0.10.1 for the correction", "known_error": "Only two deep acceptors' levels were checked, which were 0.06 and 0.13 eV deeper than measured; it binds localised holes less deeply than our study in r²SCAN, by up to 2 eV in the widest gaps."}, "notes": ["Charges from +1 to −1 were calculated, in a supercell of 126 atoms whose images lie 8.7 Å apart. There, at one mean-value k-point, away from Γ, VASP relaxed ten defect structures with PBEsol, and then, with r²SCAN, the best at each charge that the defect held. A relaxation stops, often at its first step in the second functional, once it is predicted to gain under 4 meV more in the first or 8 meV in the second, and that gain is counted. One that runs out of steps may have up to 50 meV left. The size correction (after Kumagai and Oba) uses a static permittivity of 13.6 to 16.2 by axis.", "Only the nearest neighbours are listed, so longer bonds may be left out.", "The remaining notes are on the crystal's structure and ground state.", "The gap in r²SCAN is typically 20 to 30% too narrow, by our tests."], "caution": "The crystal's structure or ground state is in some doubt; see the notes after the results.", "values": {"host_band_gap_eV": 1.94, "stable_charges": [0, -1], "further_charges_may_be_stable": true, "transition_levels": [{"charges": "0/-1", "above_valence_band_eV": 0.54, "below_conduction_band_eV": 1.39}]}, "structure": {"cell": {"a": 3.276, "c": 21.689}, "sites": [["Al", "2a", 0, 0, 0], ["Al", "2b", "1/3", "2/3", 0.0849], ["Al", "2b", "1/3", "2/3", 0.3035], ["Al", "2b", "1/3", "2/3", 0.8956], ["Si", "2a", 0, 0, 0.1858], ["C", "2a", 0, 0, 0.1], ["C", "2a", 0, 0, 0.3488], ["C", "2b", "1/3", "2/3", 0.2132], ["C", "2b", "1/3", "2/3", 0.9836]], "relaxed_in": "r²SCAN", "starting_structure": "a measured one from the Crystallography Open Database"}, "ground_state": {"method": "r²SCAN", "program": "our DFT code", "energy_above_hull_meV_per_atom": 51, "magnetic_order": "none"}, "notes_on_the_results": {"notes": ["VASP then ran HSE06 on four of the defect's structures and on the perfect cell, with the atoms held. Those are the states that were stable in r²SCAN or might become so, and the hybrid hasn't tested any other charge. The valence-band top is the perfect cell's highest level, moved by r²SCAN's step from its k-point to the true top, and the gap of 1.9 eV is HSE06's by our DFT code.", "As the Fermi level rises through the gap, the defect's charge goes from 0 to −1. (0/−1) lies 0.54 eV above the valence-band top and 1.39 eV below the conduction-band bottom. No positive state was found to be stable in the gap (but no starting structure put a second hole into the first one's distortion).", "Counting from the valence-band top, the study from r²SCAN's energies, in the same gap, has (0/−1) at 0.47 eV. That study's energy at a charge of 0 isn't plain r²SCAN's, whose self-interaction tends to spread a carrier. The trapped hole's energy is taken from its orbital, as calculated in the same structure without that carrier.", "At a charge of −1, it has 3 C at 1.60 to 1.74 Å, where Si had 4 C at 1.86 to 1.98 Å (of which 1 C is now 2.76 Å away), and lies 0.5 Å off the site. At a charge of 0, with one unpaired electron and 63% of the atoms' spin on one C, it has 3 C at 1.58 to 1.73 Å, where Si had 4 C at 1.86 to 1.98 Å (of which 1 C is now 2.90 Å away), and lies 0.5 Å off the site.", "With self-interaction taken out, the study in r²SCAN traps a hole 0.47 eV from the valence-band top, at a charge of 0. Methods can differ by half an eV or more on such a carrier, even on one structure.", "The remaining notes are on the crystal's structure and ground state.", "Learned potentials relaxed some other structures of this formula and put them higher, and DFT didn't calculate them, so one may still be lower."]}, "run_times": {"this_property": ["Our DFT code, r²SCAN single point (18 atoms, 98 k-points): 9 s on 4 vCPUs (Intel Xeon).", "Our DFT code, HSE06 single point (18 atoms, 128 k-points): 42 s on 16 vCPUs (AMD EPYC).", "Our DFT code, r²SCAN single point with band energies (18 atoms, 162 k-points, bands at 4 k-points): 12 s on 4 vCPUs (AMD EPYC).", "Our DFT code, r²SCAN DFPT Γ-point phonons, permittivity and Born charges with their ground state (18 atoms, 128 k-points, further k-points of its own for the field's response): 30 s on 16 vCPUs (AMD EPYC).", "pydefect, finite-size charge corrections, 19 runs: 2 to 7 s each on 4 vCPUs (AMD EPYC), summing to 68 s.", "Its runs, timed or not, include those on the perfect crystal, and the semilocal search for the defect's structures."]}}